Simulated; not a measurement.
{"formula": "Ba3HoRu2O9", "space_group": "P6_3/mmc", "property": "electric field gradients and quadrupole couplings", "method": {"name": "r²SCAN", "program": "our DFT code", "known_error": "In our tests on 74 crystals, none a known magnet or with a U, 83 quadrupole couplings lay typically 10% from the measured ones, but small ones can be far off, and in four salts with nearly degenerate d orbitals Fe's Mössbauer splittings were mostly 1.6 to 3 times too large."}, "notes": ["The gradients are for atoms at rest. Vzz is the tensor's principal value of largest size. A coupling is the size of eQVzz/h, for the isotope's tabulated quadrupole moment Q (Stone, IAEA, INDC(NDS)-0833, 2021). A site's number counts its element's sites in the structure's order.", "The gradients are those of the magnetic state, whose order, uneven filling of the orbitals or slight distortion can give a site a gradient or an asymmetry that the structure's symmetry forbids. Where it makes a site's atoms differ, the largest is given. An NQR line leaves out the hyperfine field of that order, which would split it.", "Any hyperfine field from the 4f moments of Ho is left out.", "The remaining notes are on the crystal's structure and ground state.", "Ho is calculated as trivalent, with its 4f electrons held in the core, so their moment and levels are left out. Its PAW file is pslibrary's, regenerated with an added f projector that was set by agreement with VASP.", "r²SCAN can choose the wrong magnetic order, or give one to a crystal that really has none."], "caution": "The crystal's structure or ground state is in some doubt; see the notes after the results.", "structure": {"cell": {"a": 5.903, "c": 14.422}, "sites": [["Ba", "2b", 0, 0, 0.25], ["Ba", "4f", "1/3", "2/3", 0.0974], ["Ho", "2a", 0, 0, 0], ["Ru", "4f", "1/3", "2/3", 0.6615], ["O", "6h", 0.5111, 0.0222, 0.25], ["O", "12k", 0.1754, 0.3508, 0.5881]], "relaxed_in": "r²SCAN", "starting_structure": "a measured one from the Crystallography Open Database"}, "values": {"sites": {"Ba1": {"Vzz_1e21_V_per_m2": 1.99, "asymmetry": 0.0, "isotope": "137Ba", "quadrupole_coupling_size_MHz": 11.4, "highest_NQR_line_MHz": 5.68}, "Ba2": {"Vzz_1e21_V_per_m2": 0.74, "asymmetry": 0.0, "isotope": "137Ba", "quadrupole_coupling_size_MHz": 4.22, "highest_NQR_line_MHz": 2.11}, "Ho": {"Vzz_1e21_V_per_m2": null}, "Ru": {"Vzz_1e21_V_per_m2": -9.53, "asymmetry": 0.0, "isotope": "101Ru", "quadrupole_coupling_size_MHz": 106, "highest_NQR_line_MHz": 31.8}, "O1": {"Vzz_1e21_V_per_m2": -5.41, "asymmetry": 0.0, "Vzz_axis": "at right angles to c", "isotope": "17O", "quadrupole_coupling_size_MHz": 3.35, "highest_NQR_line_MHz": 1.0}, "O2": {"Vzz_1e21_V_per_m2": 5.36, "asymmetry": 0.35, "Vzz_axis": "towards a neighbouring Ru", "isotope": "17O", "quadrupole_coupling_size_MHz": 3.32, "highest_NQR_line_MHz": 0.972}}}, "ground_state": {"method": "r²SCAN", "program": "our DFT code", "energy_above_hull_meV_per_atom": 0, "magnetic_order_without_4f_moments": "antiferromagnetic"}, "notes_on_the_results": {"notes": ["In 10²¹ V/m², Vzz comes out as +1.63 (asymmetry 0.00) at Ho. That isn't given as a value, since the 4f electrons are frozen as a round shell, which leaves out their own gradient.", "By Löwdin's projections, O1's p orbital along the axis of Vzz holds 1.73 electrons, and the two across it 1.60 each on average; O2's p orbital along the axis of Vzz holds 1.54 electrons, and the two across it 1.69 each on average. These counts move charge from anions to cations, so they compare only between sites with like neighbours, and to about 0.03 electron. In our tests an imbalance of under 0.2 electron followed the gradient poorly.", "The remaining notes are on the crystal's structure and ground state.", "Without a U, the gap in r²SCAN of a compound with moments on an open d shell can be several times too narrow.", "The ground state leaves out spin–orbit coupling, which is strong on Ru, and can change or remove the moments, and with them the order and any gap."]}, "run_times": {"this_property": ["Our DFT code, r²SCAN single point with electric field gradients (30 atoms, 147 k-points, spin-polarised): 48 s on 16 vCPUs (AMD EPYC).", "Our DFT code, r²SCAN single point (30 atoms, 147 k-points, spin-polarised): 64 s on 16 vCPUs (AMD EPYC).", "Together these used 30 vCPU-minutes."]}}